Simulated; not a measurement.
{"formula": "Eu2Cu(SO4)2(OH)4", "space_group": "P2_1/c", "property": "relaxed structure and formation energy", "method": {"name": "r²SCAN", "program": "dft", "known_error": "On oxides and halides in our tests, it missed measured formation enthalpies by 0.07 eV per atom and volumes by 1% on average. Its competing phases and elements may have used any of our builds. Put on one zero, their energies agreed within 0.13 meV per atom in nine of ten, but about one magnetic run in fifty ended in another state."}, "notes": ["The hull is built from a list of measured and predicted phases of these elements, in the same method. Most of those were relaxed by a learned potential and then loosely by DFT, which in a few left the potential's cell as it was.", "In our tests the cohesive energies of 22 transition metals missed by 0.4 eV per atom on average, and a compound carries its elements' errors in proportion.", "The states at the Fermi level are averaged over about 0.1 eV.", "A label such as H1 counts that element's sites, in the structure's order.", "Our list of phases has no other structure of this formula, so none was compared.", "r²SCAN can make the volume of a compound of divalent Eu 5% too small. It also binds trivalent Eu too weakly, by about 0.6 eV for each Eu atom beyond its usual error, in our test against measurement. r²SCAN binds monovalent Cu in oxides too weakly against divalent Cu and the metal, by about 0.1 eV for each Cu atom in our test against measurement. So it makes Cu₂O unstable against CuO and Cu, though the real one is stable.", "r²SCAN can give a metal moments that are too large, or that the real one lacks, and can choose the wrong order."], "caution": "Some of these results are doubtful; see the notes after them.", "structure": {"cell": {"a": 6.384, "b": 6.846, "c": 10.782, "beta": 98.36}, "sites": [["Eu", "4e", 0.0763, 0.005, 0.3217], ["Cu", "2a", 0, 0, 0], ["H", "4e", 0.2382, 0.7137, 0.6152], ["H", "4e", 0.2754, 0.6106, 0.394], ["S", "4e", 0.36, 0.1734, 0.6303], ["O", "4e", 0.097, 0.6792, 0.63], ["O", "4e", 0.1261, 0.6467, 0.3788], ["O", "4e", 0.2067, 0.0487, 0.5448], ["O", "4e", 0.2474, 0.202, 0.742], ["O", "4e", 0.3982, 0.1432, 0.0699], ["O", "4e", 0.4464, 0.5616, 0.8314]], "relaxed_in": "r²SCAN", "before_relaxation": {"source": "a measured one from the Crystallography Open Database", "space_group": "P2_1/c", "cell": {"a": 6.369, "b": 6.76, "c": 10.82, "beta": 98.6}, "sites": [["Eu", "4e", 0.0799, 0.0066, 0.3193], ["Cu", "2a", 0, 0, 0], ["H", "4e", 0.2451, 0.6976, 0.6285], ["H", "4e", 0.2655, 0.6039, 0.3924], ["S", "4e", 0.3588, 0.1718, 0.6285], ["O", "4e", 0.1001, 0.6835, 0.6359], ["O", "4e", 0.122, 0.6554, 0.3745], ["O", "4e", 0.1981, 0.0558, 0.5425], ["O", "4e", 0.2536, 0.1958, 0.7426], ["O", "4e", 0.3987, 0.1407, 0.074], ["O", "4e", 0.4503, 0.5529, 0.8398]]}}, "values": {"formation_energy_eV_per_atom": -1.805, "energy_above_hull_meV_per_atom": 0, "cohesive_energy_eV_per_atom": 4.55, "band_gap_eV": 0.0, "states_at_fermi_level_per_eV_per_atom": 0.4, "unenhanced_sommerfeld_coefficient_mJ_per_K2_per_mol_of_atoms": 0.93, "density_g_per_cm3": 4.47, "volume_Å3_per_atom": 11.1, "magnetic_order": "ferromagnetic", "kind_of_order_is_decided_in_this_method": false, "net_moment_μB_per_formula_unit": 13.0, "dimensions_of_bonding": 3, "is_polar": false, "nearest_neighbours_Å": {"H–O": 0.97, "S–O": 1.45, "Cu–O": 1.9, "Eu–O": 2.39}, "neighbours": {"Eu": "9 O at 2.39 to 2.54 Å", "Cu": "6 O (2 at 1.90, 2 at 1.92 and 2 at 2.73 Å) [CuO₄ square]", "H1": "1 O at 0.97 Å, facing 1 S at 3.24 Å (O–H···S 117°, beyond van der Waals contact)", "H2": "1 O at 0.98 Å, facing 1 O at 2.08 Å (O–H···O 159°)", "S": "4 O at 1.45 to 1.51 Å", "O1 and O2": "1 H at 0.97 to 0.98 Å, 1 Cu at 1.90 to 1.92 Å and 2 Eu at 2.44 to 2.54 Å", "O3 and O4": "1 S at 1.50 to 1.51 Å and 2 Eu at 2.45 to 2.52 Å", "O5": "1 S at 1.45 Å and 1 Cu at 2.73 Å (S–O–Cu 103°)", "O6": "1 S at 1.46 Å and 1 Eu at 2.39 Å"}, "shortest_distances_of_other_pairs_Å": {"Eu–Cu": 3.43, "Eu–Eu": 3.82}, "lowest_mixture_of_other_formulas": [{"formula": "Eu(SO4)(OH)", "space_group": "P2_1/c", "share_of_atoms": 0.762, "formation_energy_eV_per_atom": -2.058, "structure_is_from": "the Materials Project"}, {"formula": "H2O", "space_group": "Cmc2_1", "share_of_atoms": 0.143, "formation_energy_eV_per_atom": -1.045, "structure_is_from": "the Materials Project"}, {"formula": "CuO", "space_group": "C2/c", "share_of_atoms": 0.095, "formation_energy_eV_per_atom": -0.771, "structure_is_from": "the Materials Project"}], "energy_above_that_mixture_meV_per_atom": -14}, "measured": ["Measured at an unlisted temperature: a = 6.369 Å, b = 6.760 Å, c = 10.820 Å and β = 98.60° (Tang et al., Crystal Growth & Design, 2015; COD 4512968). The relaxed volume is 1.2% larger. In the measured cell, the relaxed fractional coordinates put every atom but H within 0.11 Å of its measured place, and every H within 0.19 Å. A measured place of H is often rough, above all where it was found with X-rays, which hardly see H and put it too near the atom that it is bonded to. One Cu atom's 4 nearest O in the measured crystal lie at a mean of 1.96 Å, and in the relaxed one the same atoms lie at a mean of 1.91 Å. Either the calculation or the measurement may be at fault, since published coordinates are often much less sure than the cell.", "Measured: volume 10.97 Å³/atom (293 K, diffraction)."], "notes_on_the_results": {"notes": ["DFT reaches this structure both by itself and after a learned potential has taken the relaxation's first steps. No distortion of lower symmetry was looked for, except any that an order of spins or orbitals brings, so the crystal may be unstable against one.", "Through its 9 O, Eu shares faces with 2 Eu, edges with 1 Eu, 1 Cu and 1 S, and corners with 2 Cu and 3 S. Through its 6 O, Cu shares edges with 2 Eu, and corners with 4 Eu and 2 S. Through its 4 O, S shares an edge with 1 Eu, and corners with 3 Eu and 1 Cu.", "The formation energy is relative to distorted bcc Eu (antiferromagnetic in r²SCAN), fcc Cu, H₂ molecules, orthorhombic S₈ and O₂ molecules.", "The relaxed crystal is itself among the listed phases, one from the Materials Project, and the Materials Project or the COD lists a sample in its space group.", "Its Eu has a moment of about 6 μB, which marks it as trivalent, or nearly so. The real trivalent ion has no moment in its ground state, since its orbital moment, which is left out here, cancels its spin. r²SCAN also puts its one empty majority-spin 4f level at or just above the Fermi level, which closes any real gap or makes it far too narrow.", "The magnetic order is undecided, since the lowest states are too close to rank with confidence.", "Any gap is under 0.05 eV. Its Fermi level lies about 0.3 eV above a gap of about 0.3 eV, with 2 electrons between them for every 42 atoms, and about 0.4 eV below a gap of about 0.6 eV, with 4 holes between them for every 42 atoms. r²SCAN puts europium's filled 4f states too high, which often closes a gap, and then makes its magnetic order unreliable. In that functional the crystal's electrons nearly fill whole bands, so the real one may well be a semiconductor."]}, "run_times": {"relaxation_and_ground_state": ["The learned potential PET-OMat, first guess at the structure, which DFT may not use (42 atoms): 12 s on 4 vCPUs (AMD EPYC).", "r²SCAN single point, 33 runs (spin-polarised): from 16 s (42 atoms, 72 k-points, light settings) to 4.3 min (42 atoms, 240 k-points) on 16 vCPUs (AMD EPYC), summing to 31 min.", "r²SCAN relaxation, 2 runs (42 atoms, spin-polarised): 44 s (36 k-points, 7 steps) and 1.8 min (90 k-points, 8 steps) on 16 vCPUs (AMD EPYC).", "r²SCAN single point with band energies, 3 runs (42 atoms, 240 k-points, spin-polarised): from 55 s (bands at 11 k-points) to 1.8 min (bands at 176 k-points) on 16 vCPUs (AMD EPYC), summing to 4.2 min.", "Together these used 9.9 vCPU-hours."]}}